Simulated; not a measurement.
{"formula": "C8H9CoNO6", "space_group": "P-1", "property": "Bader charges", "method": {"name": "r²SCAN+rVV10, with Bader's analysis of the density", "program": "our DFT code", "known_error": "In our tests on over 100 crystals, our DFT code's and VASP's mean charges of an element differed by 0.01 e in the median, and by about 0.3 e at most, in perchlorates, where our DFT code's match a calculation with all the electrons."}, "notes": ["Sites are numbered by element in the order of the structure's list, and are given only where an element's atoms differ by 0.05 e or more.", "A Bader charge is not an oxidation state: in a salt it's usually smaller, and in an alloy it also counts how the atoms share the space.", "Our own script averages the atoms' charges, and gives any maximum of the density on a bond between two like atoms of a non-metal or metalloid to those atoms.", "The remaining notes are on the crystal's structure and ground state.", "Without a U, the gap in r²SCAN+rVV10 of a compound with moments on an open d shell can be several times too narrow.", "r²SCAN+rVV10 can choose the wrong magnetic order, or give one to a crystal that really has none."], "values": {"mean_charges_e": {"N": -1.22, "H": 0.41, "Co": 1.41, "C": 0.46, "O": -1.26}, "charges_of_unlike_sites_e": {"H1": 0.47, "H2": 0.44, "H3": 0.63, "H4": 0.64, "H5": 0.08, "H6": 0.65, "H7": 0.08, "H8": 0.64, "H9": 0.07, "C1": 1.71, "C2": 0.38, "C3": -0.01, "C4": 1.66, "C5": -0.01, "C6": -0.01, "C7": -0.02, "C8": -0.01}, "mean_basin_volumes_Å3": {"N": 11.9, "H": 3.3, "Co": 9.8, "C": 8.9, "O": 16.3}}, "structure": {"cell": {"a": 6.436, "b": 7.943, "c": 10.179, "alpha": 113.31, "beta": 101.12, "gamma": 98.96}, "sites": [["N", "2i", 0.1351, 0.4538, 0.2024], ["H", "2i", 0.0149, 0.4071, 0.1046], ["H", "2i", 0.0686, 0.419, 0.2744], ["H", "2i", 0.1002, 0.2792, 0.5818], ["H", "2i", 0.1461, 0.1066, 0.3855], ["H", "2i", 0.1941, 0.8409, 0.8834], ["H", "2i", 0.2403, 0.2414, 0.7078], ["H", "2i", 0.266, 0.3482, 0.9546], ["H", "2i", 0.4027, 0.1249, 0.4352], ["H", "2i", 0.3978, 0.3824, 0.3942], ["Co", "2i", 0.2023, 0.7587, 0.3046], ["C", "2i", 0.2383, 0.7468, 0.6047], ["C", "2i", 0.3094, 0.3691, 0.1761], ["C", "2i", 0.331, 0.7797, 0.8657], ["C", "2i", 0.3788, 0.7721, 0.1108], ["C", "2i", 0.3622, 0.3231, 0.0417], ["C", "2i", 0.3832, 0.733, 0.7316], ["C", "2i", 0.4369, 0.3412, 0.2888], ["C", "2i", 0.4559, 0.7485, 0.9778], ["O", "2i", 0.0413, 0.7428, 0.6009], ["O", "2i", 0.1213, 0.2979, 0.6849], ["O", "2i", 0.1733, 0.7483, 0.0953], ["O", "2i", 0.2553, 0.0464, 0.415], ["O", "2i", 0.3253, 0.7538, 0.5038], ["O", "2i", 0.5051, 0.8034, 0.2341]], "relaxed_in": "r²SCAN+rVV10", "starting_structure": "a measured one from the Crystallography Open Database"}, "ground_state": {"method": "r²SCAN+rVV10", "program": "our DFT code", "energy_above_hull_meV_per_atom": 127, "magnetic_order": "antiferromagnetic"}, "notes_on_the_results": {"notes": ["The basins leave out 3% of the cell, where the density is under 0.001 electrons per bohr³."]}, "run_times": {"this_property": ["Our DFT code, r²SCAN+rVV10 single point with Bader charges (50 atoms, 96 k-points, spin-polarised): 23 min on 16 vCPUs (AMD EPYC)."]}}